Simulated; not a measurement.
{"formula": "Lu2SiO5", "space_group": "C2/c", "property": "doping limits", "method": {"name": "r²SCAN supercells of the charged native defects, at one k-point, corrected for their size, and set against HSE06's band edges", "program": "VASP 6.6.1, with our DFT code for the band edges and the permittivity, and pydefect 0.10.1 for the correction", "known_error": "Where two crystals' limits differed by 0.75 eV or more, the one with the lower value had reached the higher measured carrier density in 26 of 26 p-type pairs, mostly against three oxides, and 36 of 47 n-type ones, and in wide gaps the limits can be too hopeful by 0.7 eV or more."}, "notes": ["The limits are from vacancies of Lu, Si and O; the vacancy of a whole SiO₄ ion; interstitial Lu, Si and O; the antisites O on Lu, O on Si, Lu on O, Si on O, Si on Lu and Lu on Si. Of the sites of O, only three were calculated. Net charges are in brackets, with any spin. With its electrons paired, each is taken at its usual charges, or, if it has none, at growing charges of both signs, up to one that is too great for it, and beyond 4 only as far as its ions' full charges lead. Unpaired electrons are tried where one of those states has a level for them. A listed state needn't be the defect's stable one anywhere in the gap, and at a high charge may include carriers that the host traps beside it. No molecular ion was calculated as an interstitial. The supercell has 96 atoms, and its images lie 10.2 Å apart. There, at one mean-value k-point, away from Γ, VASP relaxed 124 defect structures with PBEsol, and then, with r²SCAN, each defect's best at each charge that it held. A relaxation stops, often at its first step in the second functional, once it is predicted to gain under 4 meV more in the first or 8 meV in the second, and that gain is counted. One that runs out of steps may have up to 50 meV left. The size correction (after Kumagai and Oba) uses a static permittivity of 9.4 to 12.2 by axis.", "A limit is the Fermi level at which the first of these native defects costs nothing, and says nothing of whether a dopant dissolves or is shallow.", "The remaining notes are on the crystal's structure and ground state.", "The gap in r²SCAN is typically 20 to 30% too narrow, by our tests."], "caution": "Some of these results are doubtful; see the notes after them.", "values": {"host_band_gap_eV": 6.25, "p_type_limit_above_valence_band_eV": null, "n_type_limit_below_conduction_band_eV": 0.47, "growth_for_these_limits": "the best for each doping"}, "structure": {"cell": {"a": 14.256, "b": 6.641, "c": 10.225, "beta": 122.16}, "sites": [["Lu", "8f", 0.0371, 0.2438, 0.4675], ["Lu", "8f", 0.1408, 0.1225, 0.8371], ["Si", "8f", 0.1823, 0.4076, 0.3067], ["O", "8f", 0.0177, 0.0969, 0.8976], ["O", "8f", 0.0889, 0.4918, 0.1367], ["O", "8f", 0.1203, 0.2108, 0.325], ["O", "8f", 0.2018, 0.1502, 0.6769], ["O", "8f", 0.202, 0.4281, 0.9367]], "relaxed_in": "r²SCAN", "starting_structure": "a measured one from the Crystallography Open Database"}, "ground_state": {"method": "r²SCAN", "program": "our DFT code", "energy_above_hull_meV_per_atom": 0, "magnetic_order": "none"}, "notes_on_the_results": {"notes": ["Aligned by the mean electrostatic potential, HSE06's valence-band top lies 0.91 eV below r²SCAN's, and its conduction-band bottom 0.32 eV above r²SCAN's, whose gap is 5.02 eV with the supercell's settings. The chemical potentials are bounded by the crystal's competing phases, calculated in our DFT code with r²SCAN at 0 K, and by O₂ at 1000 K and 1 bar, with free energies from CODATA and the NIST-JANAF tables. Any lower form of its own formula is ignored.", "p-type limit: not settled, since a calculation gave no energy for Si on Lu (+), which might pin first. The structures that did settle put it at 1.00 eV or more, counted from the valence-band top into the gap. With the Fermi level at that value, the O vacancy (2+) costs nothing. This is with chemical potentials, counted from the elements at 0 K, of −8.00 eV for Lu, −7.46 eV for Si and −1.10 eV for O, in equilibrium with O₂ gas at 1000 K and 1 bar and solid Lu₂O₃ from the Materials Project.", "In that growth, with the Fermi level at the valence-band top, the formation energies, in the order in which the donors would pin it, are −1.99 eV for the O vacancy (2+), −2.36 eV for interstitial Si (4+), −2.23 eV for the SiO₄ vacancy (4+), −1.46 eV for interstitial Lu (3+), −2.12 eV for Lu on O (5+), −0.62 eV for Si on O (6+), 0.67 eV for the SiO₄ vacancy (3+, spin 1/2), 1.11 eV for Lu on O (4+, spin 1/2), 1.53 eV for Si on O (5+, spin 1/2), 2.08 eV for Si on O (4+), 1.68 eV for interstitial Si (3+, spin 1/2), 3.29 eV for Lu on O (3+), 3.15 eV for interstitial Lu (2+, spin 1/2), 5.24 eV for Si on O (3+, spin 1/2), 2.64 eV for the O vacancy (+, spin 1/2), 7.88 eV for Lu on O (2+, spin 1/2), 8.24 eV for Si on O (2+), 6.11 eV for O on Si (+, spin 1/2), 6.47 eV for O on Lu (+), 11.83 eV for Si on O (+, spin 1/2) and 12.71 eV for Lu on O (+). Around the O vacancy (2+), its nearest Si (at first 1.63 Å away) moves about 0.85 Å outwards.", "n-type limit: 0.47 eV, counted from the conduction-band bottom into the gap. With the Fermi level there, the Lu vacancy (3−) costs nothing. This is in the growth that favours n-type doping most, with chemical potentials, counted from the elements at 0 K, of −2.41 eV for Lu, 0.00 eV for Si and −4.83 eV for O, in equilibrium with elemental Si and solid Lu₂O₃ from the Materials Project.", "In that growth, with the Fermi level at the conduction-band bottom, the formation energies, in the order in which the acceptors would pin it, are −1.41 eV for the Lu vacancy (3−), −0.55 eV for interstitial O (2−), −1.31 eV for O on Lu (5−), −0.26 eV for the Si vacancy (4−), 0.80 eV for O on Si (6−), 1.84 eV for O on Lu (4−, spin 1/2), 3.47 eV for O on Si (5−, spin 1/2), 3.20 eV for Si on O (4−), 1.75 eV for Si on O (2−), 2.86 eV for the Si vacancy (3−, spin 1/2), 2.99 eV for Si on O (3−, spin 1/2), 4.84 eV for O on Si (4−), 2.49 eV for the Lu vacancy (2−, spin 1/2), 4.40 eV for O on Lu (3−), 1.56 eV for Lu on Si (−), 8.74 eV for Lu on O (4−, spin 1/2), 7.60 eV for O on Si (3−, spin 1/2), 2.59 eV for interstitial O (−, spin 1/2), 8.43 eV for Lu on O (3−, spin 1), 3.38 eV for Si on O (−, spin 1/2), 7.72 eV for O on Lu (2−, spin 1/2), 8.51 eV for Lu on O (2−, spin 1/2), 11.09 eV for O on Si (2−), 9.14 eV for Lu on O (−), 11.63 eV for O on Lu (−) and 14.50 eV for O on Si (−, spin 1/2). Where a defect costs more at a greater charge, by these energies it never takes that charge with the Fermi level in the gap. Around the Lu vacancy (3−), its 6 nearest O (at first 2.15 to 2.34 Å away) move by 0.1 to 0.4 Å outwards.", "HSE06 often falls short in a gap this wide. DD-RSH-CAM, a hybrid whose exact exchange follows the crystal's screening in r²SCAN, puts the band edges 8.0 eV apart, by our DFT code and without spin–orbit coupling. In oxides that is often 0.5 eV or more too wide. With its edges in place of HSE06's, the same defects would give an n-type limit of 0.96 eV. In our tests on four oxides and nitrides, published n-type limits lay within about 0.2 eV of DD-RSH-CAM's, and three p-type ones between the two hybrids'.", "O on Lu (3+), O on Lu (2+) and O on Si (2+) are left out, since each doesn't hold that charge here, and takes electrons from the valence band or from distant atoms. Whether a defect holds a charge was tested only in PBEsol or r²SCAN, so a state that is left out might be held with the Fermi level between r²SCAN's band edge and HSE06's. One of the runs for each of O on Si (2+) and O on Lu (5−) gave no usable energy, so a cheaper form may have been missed.", "The remaining notes are on the crystal's structure and ground state.", "An estimate puts this formula's other structure higher. It rests on a stored DFT result in our DFT code's r²SCAN."]}, "run_times": {"this_property": ["Our DFT code, r²SCAN single point (32 atoms, 30 k-points): 24 s on 4 vCPUs (AMD EPYC).", "Our DFT code, HSE06 single point (32 atoms, 16 k-points): 1.9 min on 16 vCPUs (AMD EPYC).", "Our DFT code, r²SCAN single point with band energies (32 atoms, 60 k-points, bands at 4 k-points): 16 s on 16 vCPUs (AMD EPYC).", "Our DFT code, r²SCAN DFPT Γ-point phonons, permittivity and Born charges with their ground state (32 atoms, 30 k-points, further k-points of its own for the field's response): 1.9 min on 16 vCPUs (AMD EPYC).", "pydefect, finite-size charge corrections, 169 runs: 2 to 4 s each on 4 vCPUs, summing to 8.2 min.", "Our DFT code, r²SCAN DFPT permittivity and Born charges with their ground state (32 atoms, 30 k-points, further k-points of its own for the field's response): 50 s on 16 vCPUs (AMD EPYC).", "Our DFT code, RPA@r²SCAN dielectric matrix at one q-point with its ground state (32 atoms, 3 k-points, 1,709 empty bands, 150 eV screening cutoff): 61 s on 16 vCPUs (AMD EPYC).", "Our DFT code, DD-RSH-CAM single point (32 atoms, 16 k-points): 2.3 min on 16 vCPUs (AMD EPYC).", "Its runs, timed or not, include those on the perfect crystal, and any on an element, but not those behind its hull of competing phases."]}}